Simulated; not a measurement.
{"material": "amorphous ZrO₂ on monolayer MoS₂", "family": "amorphous insulators on monolayer channels", "design": {"channel": "MoS2", "host": "Zr", "guest": null, "share": 0.4, "nitrogen": 0}, "what": "one periodic stack of amorphous ZrO₂ and monolayer MoS₂, with two interfaces", "formula": "Mo12Zr37H8O78S24", "method": "A stack is periodic, with one perfect trigonal prismatic sheet of 12 formula units between the two faces of a film of the insulator. The film was melted and quenched alone by the learned potential PET-MAD, with every mass set to 25 u, and four hydrogens on each face, which extra anions balance (two H₂O in an oxide). Restraints kept it within 21 Å, the anions apart, and each hydrogen on an anion near its face. That potential, with D3's dispersion, laid the sheet on the film and set the stack's height. Then r²SCAN+rVV10 relaxed its atoms for up to about eight steps at Γ, and r²SCAN at one other k-point lined up the sheet and the film's middle by the potentials at their atoms. The insulator's edges are medians over 6 cells of the glass alone, which PET-MAD quenched and r²SCAN relaxed. They are from PBE0 with 1/ε∞ of exact exchange, in one snapshot of PET-MAD's zero-point and 300 K vibrations. The sheet is cut from the 2H crystal, as r²SCAN+rVV10 relaxes that. Its edges are the free sheet's in HSE06, each moved as spin–orbit coupling moves r²SCAN's. The code is our DFT code, but for the crystal, the spin–orbit shifts and the glass's ε∞, which are VASP's.", "check_against_measurements": {"summary": "This method failed its check, against 20 barriers for holes by photoemission on MoS₂ and WS₂ of one or more layers. A change of insulator was 1.31 eV off (root mean square), where 0.5 was allowed and predicting no change gives 1.28. The values were 1.0 eV off, and the worst, one each of TiO₂ and ZnO, 2.5 eV. Three changes of channel on silica were 0.95 eV off, against 0.57. Six conduction edges by internal photoemission were from 0.4 eV too low to 1.4 eV too high. These figures are from before hydrogen was tethered to the anions in the melt. The channel's gap, which the barrier for electrons subtracts, is unchecked, as are the density, the permittivity and the bonds.", "properties": {}}, "caveats": ["The barriers rest on the dipoles of the film's faces, which the potential and the assumed amount of hydrogen set, and the standard errors leave that out. The potential feels no long-range field, and nothing keeps a film unpolarised. So a stack's barriers are for the film's middle, between faces whose own can differ by 2 eV. An insulator that is grown on a sheet may meet it quite differently, and its screening of the sheet's gap isn't included.", "A stack has a gap if r²SCAN gives it over 0.3 eV at its one k-point. The others are averaged in, and the mean is unsound if they are the majority.", "By our own rule, a cell is partly crystallised if its cations' strongest Bragg peak is over half a perfect crystal's. Glassy ones have 0.15 to 0.4 of it, and some lie between.", "The hybrid's gaps of these glasses can miss those of real films by about 2 eV either way. Silica's is 9.9 eV against a measured 8.9 (Afanas'ev and Stesmans, 2000).", "The quick quench leaves defects in some films, such as molecules of water, or silicon with under four anions."], "against_photoemission": "In this design's mean, the barrier for holes is 1.17 eV below one group's measured value. In this design's estimate for four sheets, against channels of more than one layer, the barrier for holes is 0.57 eV above one group's measured value. Those two groups' measurements conflict by about 1.7 eV, once the calculated change with thickness is allowed for.", "this_stack": {"electron_barrier_ev": 1.556, "hole_barrier_ev": 1.803, "r2scan_gap_at_one_k_point_ev": 2.112}, "mean_of_all_stacks": {"electron_barrier_ev": 1.768, "hole_barrier_ev": 1.591, "percent_with_a_gap": 100.0}, "partly_crystallised": false, "strongest_bragg_peak_of_the_cations": 0.309, "closest_pair_across_without_hydrogen": {"atoms": "S–O", "angstrom": 2.96}, "hydrogens_on_no_anion": 0, "quench_ps": 14.7, "structure_from_learned_potential": {"lattice_angstrom": [[11.0, 0.0, 0.0], [-5.5, 9.526, 0.0], [0.0, 0.0, 23.714]], "sites_fractional": [["Mo", 0.1771, 0.6804, 0.0651], ["S", 0.8468, 0.3496, 0.0003], ["S", 0.8458, 0.349, 0.131], ["Mo", 0.3455, 0.016, 0.0641], ["S", 0.0115, 0.6805, 0.9991], ["S", 0.0117, 0.6825, 0.1306], ["Mo", 0.1787, 0.1813, 0.0639], ["S", 0.8453, 0.8473, 0.9985], ["S", 0.8458, 0.8479, 0.13], ["Mo", 0.3458, 0.5147, 0.0643], ["S", 0.0119, 0.1823, 0.9989], ["S", 0.0127, 0.1806, 0.13], ["Mo", 0.5133, 0.8486, 0.0643], ["S", 0.1772, 0.5136, 0.9996], ["S", 0.1795, 0.5142, 0.1301], ["Mo", 0.5128, 0.3489, 0.0643], ["S", 0.1782, 0.0142, 0.9985], ["S", 0.1784, 0.015, 0.1295], ["Mo", 0.6795, 0.6812, 0.0645], ["S", 0.3461, 0.3485, 0.9986], ["S", 0.3454, 0.3479, 0.1295], ["Mo", 0.846, 0.0145, 0.0643], ["S", 0.5139, 0.6821, 0.9991], ["S", 0.5124, 0.6819, 0.1298], ["Mo", 0.6796, 0.1823, 0.0651], ["S", 0.3436, 0.8464, 0.9998], ["S", 0.3471, 0.8505, 0.129], ["Mo", 0.8454, 0.5153, 0.0652], ["S", 0.5137, 0.1825, 0.9989], ["S", 0.5117, 0.1823, 0.1302], ["Mo", 0.0117, 0.8474, 0.0642], ["S", 0.6797, 0.5151, 0.999], ["S", 0.678, 0.515, 0.1303], ["Mo", 0.0117, 0.3476, 0.0653], ["S", 0.6797, 0.0164, 0.9994], ["S", 0.6794, 0.0147, 0.1303], ["O", 0.6344, 0.7101, 0.8515], ["O", 0.716, 0.9898, 0.8693], ["O", 0.0459, 0.2178, 0.394], ["Zr", 0.4196, 0.2486, 0.366], ["O", 0.2243, 0.0825, 0.3834], ["O", 0.8659, 0.3327, 0.4398], ["O", 0.8014, 0.2923, 0.8766], ["Zr", 0.8286, 0.3651, 0.5959], ["O", 0.7027, 0.3942, 0.6557], ["O", 0.7417, 0.7311, 0.6262], ["O", 0.1644, 0.4953, 0.7277], ["Zr", 0.4831, 0.9582, 0.3455], ["O", 0.5598, 0.9512, 0.7788], ["O", 0.8594, 0.5865, 0.4274], ["O", 0.4476, 0.0947, 0.415], ["O", 0.9402, 0.9278, 0.8249], ["Zr", 0.0001, 0.5441, 0.4579], ["Zr", 0.6732, 0.5387, 0.4799], ["Zr", 0.6229, 0.9022, 0.4494], ["Zr", 0.6225, 0.2018, 0.6954], ["O", 0.6699, 0.6726, 0.4208], ["O", 0.6356, 0.88, 0.6657], ["O", 0.1401, 0.7466, 0.4923], ["O", 0.6488, 0.3387, 0.5175], ["Zr", 0.9571, 0.2943, 0.7186], ["O", 0.7536, 0.2424, 0.7642], ["O", 0.4611, 0.2337, 0.7169], ["O", 0.4975, 0.9329, 0.2651], ["O", 0.4008, 0.6845, 0.7776], ["O", 0.9372, 0.5214, 0.5413], ["Zr", 0.1943, 0.4261, 0.3815], ["O", 0.4539, 0.0117, 0.6841], ["Zr", 0.0178, 0.0199, 0.3929], ["Zr", 0.3262, 0.7869, 0.5402], ["O", 0.381, 0.5144, 0.4311], ["Zr", 0.6992, 0.0427, 0.5872], ["O", 0.5945, 0.3727, 0.4116], ["O", 0.0493, 0.9181, 0.4566], ["O", 0.2693, 0.8477, 0.3632], ["O", 0.3587, 0.6241, 0.5464], ["Zr", 0.8367, 0.909, 0.6798], ["O", 0.4898, 0.1574, 0.3082], ["O", 0.1824, 0.7368, 0.6069], ["Zr", 0.9514, 0.2168, 0.4772], ["O", 0.3714, 0.6599, 0.6583], ["O", 0.1014, 0.251, 0.6784], ["O", 0.5568, 0.819, 0.3695], ["Zr", 0.6526, 0.223, 0.4457], ["O", 0.641, 0.5023, 0.7681], ["Zr", 0.5024, 0.6114, 0.3586], ["O", 0.9086, 0.8704, 0.3404], ["O", 0.8389, 0.7032, 0.5228], ["Zr", 0.088, 0.6235, 0.6889], ["O", 0.8708, 0.612, 0.8566], ["Zr", 0.7967, 0.7173, 0.8172], ["O", 0.5246, 0.2199, 0.8353], ["Zr", 0.1536, 0.6518, 0.3159], ["O", 0.3711, 0.2771, 0.505], ["O", 0.0685, 0.4262, 0.3082], ["O", 0.3001, 0.1317, 0.6242], ["O", 0.3448, 0.0025, 0.5209], ["Zr", 0.5447, 0.701, 0.6], ["O", 0.5434, 0.5536, 0.5357], ["Zr", 0.9073, 0.4637, 0.8305], ["Zr", 0.7021, 0.5684, 0.6841], ["O", 0.6637, 0.0741, 0.3925], ["O", 0.8548, 0.9987, 0.4503], ["Zr", 0.4408, 0.1857, 0.558], ["O", 0.9646, 0.6327, 0.3162], ["O", 0.3434, 0.3793, 0.8536], ["O", 0.6653, 0.0781, 0.4988], ["Zr", 0.2947, 0.4494, 0.6751], ["Zr", 0.4545, 0.3248, 0.7916], ["O", 0.8148, 0.7519, 0.7321], ["Zr", 0.0083, 0.7254, 0.5743], ["O", 0.3458, 0.3706, 0.3444], ["O", 0.2561, 0.3551, 0.5939], ["Zr", 0.248, 0.9354, 0.4404], ["O", 0.6848, 0.8583, 0.5336], ["O", 0.3527, 0.6317, 0.885], ["O", 0.4198, 0.8443, 0.4613], ["O", 0.0609, 0.277, 0.7953], ["O", 0.0022, 0.4337, 0.6447], ["Zr", 0.2461, 0.4863, 0.8109], ["O", 0.2482, 0.1099, 0.7781], ["O", 0.0507, 0.9249, 0.5777], ["Zr", 0.899, 0.9125, 0.5237], ["Zr", 0.3247, 0.4351, 0.5128], ["O", 0.9402, 0.5008, 0.7461], ["O", 0.2327, 0.8175, 0.7223], ["Zr", 0.4437, 0.831, 0.7129], ["O", 0.2264, 0.7178, 0.2385], ["O", 0.8745, 0.2353, 0.5534], ["O", 0.6399, 0.5835, 0.3129], ["O", 0.4771, 0.9536, 0.8847], ["O", 0.877, 0.0658, 0.7343], ["O", 0.6061, 0.1706, 0.5994], ["O", 0.0678, 0.9988, 0.6923], ["O", 0.1304, 0.4058, 0.4767], ["O", 0.058, 0.1406, 0.5238], ["O", 0.1017, 0.5234, 0.8465], ["O", 0.5095, 0.527, 0.6554], ["Zr", 0.522, 0.8043, 0.8451], ["O", 0.9265, 0.6434, 0.6504], ["Zr", 0.1166, 0.1429, 0.6087], ["O", 0.7922, 0.19, 0.6586], ["Zr", 0.0529, 0.0923, 0.7768], ["O", 0.3368, 0.4026, 0.7503], ["Zr", 0.6464, 0.1329, 0.8388], ["Zr", 0.8205, 0.665, 0.3526], ["O", 0.4965, 0.8834, 0.5858], ["O", 0.1382, 0.5772, 0.3999], ["O", 0.8857, 0.0194, 0.6045], ["Zr", 0.2759, 0.0315, 0.7051], ["O", 0.3228, 0.5971, 0.3283], ["H", 0.417, 0.8617, 0.2441], ["H", 0.2303, 0.6549, 0.2112], ["H", 0.4979, 0.1583, 0.2678], ["H", 0.9681, 0.3672, 0.3094], ["H", 0.8031, 0.9921, 0.8608], ["H", 0.3555, 0.3836, 0.8941], ["H", 0.2731, 0.6367, 0.8993], ["H", 0.4004, 0.9519, 0.9043]]}, "structure_after_r2scan": {"lattice_angstrom": [[11.0, 0.0, 0.0], [-5.5, 9.526, 0.0], [0.0, 0.0, 23.714]], "sites_fractional": [["Mo", 0.1806, 0.75, 0.0621], ["S", 0.8475, 0.4171, 0.9955], ["S", 0.8484, 0.416, 0.1274], ["Mo", 0.3477, 0.0834, 0.0619], ["S", 0.0147, 0.7496, 0.9957], ["S", 0.0143, 0.7497, 0.128], ["Mo", 0.1807, 0.2494, 0.061], ["S", 0.8486, 0.9156, 0.9951], ["S", 0.8475, 0.9163, 0.127], ["Mo", 0.3492, 0.5835, 0.0604], ["S", 0.0139, 0.2488, 0.9945], ["S", 0.0138, 0.2486, 0.1267], ["Mo", 0.5145, 0.9169, 0.0615], ["S", 0.1801, 0.5836, 0.9959], ["S", 0.1811, 0.5805, 0.1257], ["Mo", 0.5153, 0.4163, 0.0614], ["S", 0.1813, 0.0824, 0.9955], ["S", 0.1808, 0.0837, 0.1274], ["Mo", 0.6816, 0.7498, 0.0611], ["S", 0.3488, 0.4158, 0.9953], ["S", 0.348, 0.4167, 0.1266], ["Mo", 0.8475, 0.0826, 0.0607], ["S", 0.5164, 0.7521, 0.9952], ["S", 0.5145, 0.7494, 0.1269], ["Mo", 0.6815, 0.2499, 0.0615], ["S", 0.3459, 0.9162, 0.9967], ["S", 0.3482, 0.9171, 0.1277], ["Mo", 0.8483, 0.5832, 0.0617], ["S", 0.5146, 0.2491, 0.9955], ["S", 0.5151, 0.2501, 0.1276], ["Mo", 0.0146, 0.9161, 0.0615], ["S", 0.6821, 0.5828, 0.9954], ["S", 0.6813, 0.5833, 0.1273], ["Mo", 0.0132, 0.4146, 0.0608], ["S", 0.6802, 0.0835, 0.9956], ["S", 0.6818, 0.083, 0.1272], ["O", 0.6332, 0.6871, 0.8526], ["O", 0.7061, 0.9616, 0.8776], ["O", 0.0464, 0.1992, 0.3954], ["Zr", 0.417, 0.2288, 0.368], ["O", 0.2225, 0.0613, 0.3853], ["O", 0.8655, 0.3125, 0.4417], ["O", 0.799, 0.268, 0.8789], ["Zr", 0.8264, 0.344, 0.5959], ["O", 0.7032, 0.3744, 0.6565], ["O", 0.7423, 0.7109, 0.6266], ["O", 0.1626, 0.4715, 0.728], ["Zr", 0.4869, 0.9433, 0.3462], ["O", 0.567, 0.9259, 0.7812], ["O", 0.8564, 0.5656, 0.4289], ["O", 0.4473, 0.0758, 0.4164], ["O", 0.9401, 0.9054, 0.8263], ["Zr", 0.9985, 0.525, 0.4584], ["Zr", 0.6696, 0.517, 0.4811], ["Zr", 0.6202, 0.8859, 0.4519], ["Zr", 0.6243, 0.1864, 0.6987], ["O", 0.6685, 0.6503, 0.4212], ["O", 0.636, 0.8591, 0.6658], ["O", 0.1377, 0.7272, 0.4933], ["O", 0.6532, 0.3224, 0.52], ["Zr", 0.9568, 0.2725, 0.719], ["O", 0.758, 0.2226, 0.7669], ["O", 0.4579, 0.2143, 0.7156], ["O", 0.5193, 0.928, 0.2665], ["O", 0.3989, 0.6611, 0.7789], ["O", 0.9383, 0.5015, 0.5421], ["Zr", 0.1937, 0.4082, 0.3821], ["O", 0.4594, 0.9942, 0.6888], ["Zr", 0.0158, 0.9995, 0.3942], ["Zr", 0.3224, 0.7651, 0.5418], ["O", 0.3801, 0.4985, 0.4324], ["Zr", 0.6944, 0.0215, 0.5895], ["O", 0.5946, 0.3524, 0.413], ["O", 0.0469, 0.899, 0.4583], ["O", 0.2733, 0.83, 0.3639], ["O", 0.3555, 0.6027, 0.5483], ["Zr", 0.8382, 0.8875, 0.68], ["O", 0.4872, 0.1402, 0.3096], ["O", 0.1792, 0.7175, 0.608], ["Zr", 0.9548, 0.1999, 0.4784], ["O", 0.3693, 0.6391, 0.66], ["O", 0.1006, 0.2282, 0.6788], ["O", 0.5554, 0.8014, 0.3724], ["Zr", 0.6522, 0.2049, 0.4474], ["O", 0.6395, 0.4757, 0.7684], ["Zr", 0.5024, 0.5942, 0.3599], ["O", 0.9074, 0.8482, 0.3424], ["O", 0.836, 0.6833, 0.5236], ["Zr", 0.0891, 0.6012, 0.6884], ["O", 0.8704, 0.5885, 0.856], ["Zr", 0.7969, 0.6962, 0.8185], ["O", 0.5217, 0.1891, 0.8319], ["Zr", 0.1565, 0.6359, 0.3165], ["O", 0.3807, 0.2647, 0.5041], ["O", 0.0709, 0.4093, 0.3078], ["O", 0.298, 0.1076, 0.6247], ["O", 0.3407, 0.9836, 0.5221], ["Zr", 0.5433, 0.6815, 0.6012], ["O", 0.543, 0.5375, 0.5368], ["Zr", 0.902, 0.4367, 0.83], ["Zr", 0.7008, 0.5474, 0.6847], ["O", 0.664, 0.0574, 0.3943], ["O", 0.853, 0.981, 0.4522], ["Zr", 0.4407, 0.166, 0.5591], ["O", 0.9652, 0.6115, 0.3182], ["O", 0.343, 0.3562, 0.854], ["O", 0.6533, 0.0567, 0.5011], ["Zr", 0.2939, 0.4274, 0.6753], ["Zr", 0.4518, 0.3005, 0.792], ["O", 0.8088, 0.7292, 0.7335], ["Zr", 0.0038, 0.7041, 0.5751], ["O", 0.346, 0.3537, 0.3472], ["O", 0.258, 0.333, 0.5944], ["Zr", 0.2478, 0.9155, 0.4414], ["O", 0.6818, 0.8397, 0.5351], ["O", 0.3477, 0.6008, 0.8854], ["O", 0.4157, 0.8242, 0.4635], ["O", 0.0592, 0.2531, 0.7956], ["O", 0.0026, 0.412, 0.6443], ["Zr", 0.2431, 0.4616, 0.811], ["O", 0.2469, 0.0855, 0.7786], ["O", 0.0471, 0.9037, 0.5792], ["Zr", 0.8958, 0.8921, 0.525], ["Zr", 0.325, 0.4164, 0.5137], ["O", 0.9393, 0.4791, 0.7457], ["O", 0.2347, 0.7953, 0.7226], ["Zr", 0.4466, 0.8104, 0.7145], ["O", 0.2421, 0.7285, 0.2431], ["O", 0.8686, 0.2106, 0.5536], ["O", 0.6385, 0.5654, 0.3133], ["O", 0.4683, 0.9285, 0.8844], ["O", 0.8767, 0.0435, 0.7346], ["O", 0.6023, 0.15, 0.6013], ["O", 0.0661, 0.9752, 0.6934], ["O", 0.1311, 0.3882, 0.4775], ["O", 0.0596, 0.1225, 0.525], ["O", 0.0963, 0.4957, 0.8454], ["O", 0.5087, 0.5085, 0.6564], ["Zr", 0.5177, 0.7775, 0.8478], ["O", 0.9251, 0.6219, 0.6514], ["Zr", 0.1158, 0.121, 0.6094], ["O", 0.7892, 0.17, 0.66], ["Zr", 0.0516, 0.0692, 0.7775], ["O", 0.3337, 0.3772, 0.7503], ["Zr", 0.6472, 0.107, 0.8408], ["Zr", 0.8184, 0.6429, 0.3533], ["O", 0.4914, 0.8619, 0.5882], ["O", 0.137, 0.5586, 0.4004], ["O", 0.8846, 0.9999, 0.6053], ["Zr", 0.2767, 0.009, 0.7056], ["O", 0.3227, 0.5805, 0.329], ["H", 0.4336, 0.8668, 0.2455], ["H", 0.2479, 0.6803, 0.2101], ["H", 0.5015, 0.1454, 0.2694], ["H", 0.9704, 0.349, 0.3074], ["H", 0.7947, 0.9654, 0.8708], ["H", 0.3624, 0.3755, 0.8938], ["H", 0.2686, 0.6022, 0.9027], ["H", 0.3809, 0.928, 0.8805]]}, "definitions": "The barrier for holes is the channel's valence edge less the insulator's, and that for electrons is the insulator's conduction edge less the channel's. By our own rule, the glass's valence edge passes over one filled level for every 20 anions, which in oxides usually puts it 0.2 to 0.7 eV under the highest, and with nitrogen can put it further. Its conduction edge passes over up to as many empty levels that are spread over fewer than ten atoms.", "run_times": ["r²SCAN and HSE06 on the channel in our DFT code, 2 runs (3 to 12 atoms): 8 to 30 s each on 16 vCPUs (AMD EPYC, Intel Xeon).", "melt, quench and vibrations of the glass with PET-MAD, 6 runs (99 atoms): 888 to 1,535 s each on 4 vCPUs (AMD EPYC, Intel Xeon).", "r²SCAN relaxation of the glass in our DFT code, 6 runs (99 atoms): 70 to 394 s each on 16 vCPUs (AMD EPYC, Intel Xeon).", "levels of the glass in our DFT code, once with HSE06 and twice with dielectric-dependent PBE0, 6 runs (99 atoms): 195 to 486 s each on 16 vCPUs (AMD EPYC, Intel Xeon).", "melt and quench of the film with PET-MAD, 16 runs (123 atoms): 1,994 to 2,267 s each on 4 vCPUs (AMD EPYC).", "relaxation of the sheet on the film with PET-MAD and D3, 16 runs (159 atoms): 341 to 618 s each on 4 vCPUs (AMD EPYC).", "r²SCAN+rVV10 relaxation of the stack in our DFT code, 16 runs (159 atoms): 67 to 252 s each on 16 vCPUs (AMD EPYC, Intel Xeon)."]}